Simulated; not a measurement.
{"formula": "Ho2ZnS4", "space_group": "Pnma", "property": "electric field gradients and quadrupole couplings", "method": {"name": "r²SCAN", "program": "our DFT code", "known_error": "In our tests on 74 crystals, 83 quadrupole couplings of various elements lay typically 10% from the measured ones, and within 25% four times in five, though small ones can be far off."}, "notes": ["The gradients are for atoms at rest. Vzz is the tensor's principal value of largest size. A coupling is the size of eQVzz/h, for the isotope's tabulated quadrupole moment Q (Stone, IAEA, INDC(NDS)-0833, 2021). A site's number counts its element's sites in the structure's order.", "Any hyperfine field from the 4f moments of Ho is left out.", "The remaining notes are on the crystal's structure and ground state.", "Ho is calculated as trivalent, with its 4f electrons held in the core, so their moment and levels are left out. Its PAW file is pslibrary's, regenerated with an added f projector that was set by agreement with VASP.", "The gap in r²SCAN is usually too narrow, but the 4f levels that are left out, above all Pr's and Tb's, can really lie inside a wide gap, and make the real one narrower still."], "caution": "The crystal's structure or ground state is in some doubt; see the notes after the results.", "values": {"sites": {"Ho1": {"Vzz_1e21_V_per_m2": null}, "Ho2": {"Vzz_1e21_V_per_m2": null}, "Zn": {"Vzz_1e21_V_per_m2": -1.49, "asymmetry": 0.77, "Vzz_axis": "towards a neighbouring S", "isotope": "67Zn", "quadrupole_coupling_size_MHz": 4.39, "highest_NQR_line_MHz": 1.21}, "S1": {"Vzz_1e21_V_per_m2": 4.3, "asymmetry": 0.45, "isotope": "33S", "quadrupole_coupling_size_MHz": 7.21, "highest_NQR_line_MHz": 3.72}, "S2": {"Vzz_1e21_V_per_m2": 5.49, "asymmetry": 0.28, "isotope": "33S", "quadrupole_coupling_size_MHz": 9.22, "highest_NQR_line_MHz": 4.67}, "S3": {"Vzz_1e21_V_per_m2": 4.42, "asymmetry": 0.33, "isotope": "33S", "quadrupole_coupling_size_MHz": 7.41, "highest_NQR_line_MHz": 3.77}}}, "structure": {"cell": {"a": 13.429, "b": 7.833, "c": 6.285}, "sites": [["Ho", "4a", 0, 0, 0], ["Ho", "4c", 0.2339, 0.25, 0.4948], ["Zn", "4c", 0.4082, 0.25, 0.9113], ["S", "4c", 0.0696, 0.25, 0.7427], ["S", "4c", 0.4098, 0.25, 0.2741], ["S", "8d", 0.1681, 0.5143, 0.2448]], "relaxed_in": "r²SCAN", "starting_structure": "a calculated one from the Materials Project"}, "ground_state": {"method": "r²SCAN", "program": "our DFT code", "energy_above_hull_meV_per_atom": 16, "magnetic_order_without_4f_moments": "none"}, "notes_on_the_results": {"notes": ["In 10²¹ V/m², Vzz comes out as +3.31 (asymmetry 0.58) at Ho1 and +4.0 (asymmetry 0.31) at Ho2. That isn't given as a value, since the 4f electrons are frozen as a round shell, which leaves out their own gradient.", "The remaining notes are on the crystal's structure and ground state.", "Learned potentials relaxed some other structures of this formula and put them higher, and DFT didn't calculate them, so one may still be lower."]}, "run_times": {"this_property": ["Our DFT code, r²SCAN single point with electric field gradients (28 atoms, 72 k-points): 12 s on 16 vCPUs (AMD EPYC)."]}}